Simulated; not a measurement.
{"material": "amorphous Co₇₄Zr₁₉Mo₇", "nominal_atomic_percent": {"Co": 74.0, "Mo": 7.0, "Zr": 19.0}, "how_its_cells_were_made": "The learned potential PET-OMat-S 1.0 cooled 4 melts of about 100 atoms (starting temperature 1700 to 1900 K) at 13 to 15 K/ps, with its pressure corrected to DFT's, to 45% of their starting temperature, and then to 300 K in a few ps. VASP, in r²SCAN at one k-point, with collinear spin from a ferromagnetic start, then relaxed each glass's atoms and volume at 0 K. So fast a quench leaves more disorder than a real glass has, and the composition may really crystallise or unmix.", "cell": "Number 4 of 4. One cell's values scatter about the glass's.", "atoms_in_the_cell": {"Co": 74, "Mo": 7, "Zr": 19}, "structure": {"method": "A learned potential's quench, relaxed in r²SCAN by VASP.", "cubic_cell_side_angstrom": 11.001, "positions_angstrom": {"Co": [[6.85, 10.96, 10.13], [5.88, 8.79, 2.99], [5.93, 9.04, 5.7], [2.25, 4.15, 8.93], [1.34, 0.2, 4.41], [3.69, 1.01, 3.0], [6.63, 10.61, 7.81], [1.55, 8.59, 1.21], [9.77, 8.04, 5.63], [2.08, 10.27, 6.41], [0.18, 3.77, 5.33], [3.78, 9.71, 1.42], [10.12, 8.08, 1.35], [4.88, 7.24, 4.51], [3.76, 8.02, 6.52], [6.26, 2.18, 6.31], [0.01, 3.7, 1.12], [3.2, 1.16, 0.6], [8.88, 3.87, 8.64], [7.24, 3.78, 4.51], [8.24, 5.45, 10.45], [10.02, 0.82, 4.3], [5.28, 1.41, 8.36], [7.66, 1.43, 4.11], [2.25, 3.42, 6.31], [1.8, 5.61, 6.64], [5.79, 6.64, 10.28], [2.91, 9.3, 8.44], [8.3, 4.82, 2.44], [5.66, 4.9, 3.03], [5.76, 8.91, 0.38], [6.96, 2.92, 2.19], [7.56, 6.44, 8.41], [5.79, 0.1, 4.7], [0.57, 10.41, 8.46], [8.12, 9.61, 1.26], [2.1, 3.34, 0.15], [9.64, 6.86, 3.27], [4.0, 5.13, 10.96], [1.21, 6.74, 2.67], [8.62, 1.01, 2.03], [1.23, 8.19, 9.52], [2.0, 4.91, 4.34], [7.34, 4.8, 6.61], [9.03, 0.26, 10.72], [5.99, 2.01, 10.81], [0.73, 1.51, 6.31], [7.74, 1.64, 8.65], [10.97, 4.79, 3.1], [0.23, 6.32, 4.93], [10.81, 4.27, 9.89], [1.99, 10.22, 10.59], [9.93, 5.73, 1.06], [4.08, 3.28, 7.66], [5.85, 6.75, 6.93], [4.09, 2.95, 9.97], [5.51, 2.33, 3.92], [7.99, 0.15, 6.07], [0.79, 6.1, 8.6], [10.54, 9.47, 10.45], [10.26, 1.66, 8.61], [6.26, 4.59, 0.63], [4.43, 10.47, 7.05], [2.58, 7.08, 4.71], [9.45, 2.88, 3.21], [3.56, 3.44, 3.81], [9.04, 10.63, 8.45], [3.53, 8.12, 10.57], [0.32, 3.54, 7.73], [1.91, 10.82, 2.09], [10.13, 8.34, 8.17], [10.07, 6.88, 10.04], [9.24, 4.87, 4.67], [2.46, 4.65, 2.09]], "Mo": [[4.37, 3.08, 1.58], [10.52, 10.55, 1.95], [10.32, 10.29, 6.3], [4.42, 10.68, 10.06], [5.44, 8.6, 8.58], [7.94, 8.59, 6.97], [1.18, 8.04, 6.8]], "Zr": [[0.42, 1.29, 10.99], [2.35, 1.32, 8.54], [3.63, 1.46, 5.61], [0.49, 8.89, 3.89], [7.38, 6.65, 4.71], [3.58, 6.34, 8.56], [9.78, 5.78, 7.13], [3.6, 9.61, 4.18], [9.03, 2.57, 6.33], [8.05, 8.54, 9.94], [6.26, 4.1, 8.93], [1.48, 6.08, 0.12], [3.95, 6.97, 2.02], [4.69, 4.8, 5.64], [8.58, 2.87, 0.09], [7.27, 7.03, 1.56], [5.97, 0.25, 1.86], [8.27, 9.67, 3.89], [1.24, 2.33, 3.07]]}}, "density": {"method": "The volume that VASP's r²SCAN gave after the learned potential's quench.", "known_error": "Against 31 measured amorphous metals it was 3% high on average, and its root-mean-square error in a change was 9%.", "g_per_cm3": 8.44}}